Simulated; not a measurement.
{"series": "Ions by the loss of Br from CoClₙBr, in the gas", "what_changes": "the number of Cl ligands, n", "about": "These values are gathered from the members' own records, and the series may have further members that aren't given here. A pair of members is compared in the methods that have both. The methods disagree on it if two put it in opposite orders, each by more than any stated margin, and it's otherwise too close to tell if one is within that margin. Signs are counted likewise. A percentage is null where the mean size is within the margin. Agreement between methods doesn't show that they're right.", "quantities": [{"quantity": "the threshold at 0 K of dissociative attachment, with the electron on what is lost, in eV", "methods_and_checks": ["A threshold is the least energy that an electron has to bring for the parts at rest, with no barrier or resonance calculated, and a negative one means that the step gives out energy. Single points in PySCF, in a triple-zeta basis with diffuse functions (quadruple zeta for CCSD(T)), on ωB97X-D3(BJ) structures, with a shared spin–orbit shift and, unless the value is vertical, zero-point energy. A member may never have been made. Each ion has the lowest form that any start reached. Other isomers weren't searched for, and may lie lower. Thresholds of attachment aren't checked against measurements."], "members": [{"member": "e⁻ + CoBr → Co + Br⁻", "note": "The double hybrid lies 0.68 eV outside the other functionals' range for this value. Either side may be wrong, as where one determinant describes a species badly. In the reference determinant of B2GP-PLYP-D3(BJ), CoBr is a mixture of spins (⟨S²⟩ is 2.90, against 2.00 for a pure triplet), which makes B2GP-PLYP-D3(BJ) less sure. Its own record has more doubts.", "ωB97M-V": 0.34, "PBE0-D3(BJ)": 0.13, "r²SCAN-D4": 0.14, "B2GP-PLYP-D3(BJ)": -0.56, "CCSD(T)": 0.24}, {"member": "e⁻ + CoClBr → CoCl + Br⁻", "note": "In the reference determinant of CCSD(T), CoCl is a mixture of spins (⟨S²⟩ is 2.62, against 2.00 for a pure triplet), which makes CCSD(T) and B2GP-PLYP-D3(BJ) less sure. In B2GP-PLYP-D3(BJ), CoCl slid away from the electronic state that it started in.", "ωB97M-V": 0.27, "PBE0-D3(BJ)": 0.44, "r²SCAN-D4": 0.47, "B2GP-PLYP-D3(BJ)": 0.8, "CCSD(T)": 0.58}, {"member": "e⁻ + CoCl2Br → CoCl2 + Br⁻", "ωB97M-V": -2.25, "PBE0-D3(BJ)": -1.84, "r²SCAN-D4": -1.3, "B2GP-PLYP-D3(BJ)": -2.08, "CCSD(T)": -1.99}], "agreement": {"margin": 0.05, "all methods": {"on_each_member's_sign": {"agree": 2, "disagree": 1}, "on_each_pair's_order": {"agree": 2, "disagree": 1}}, "PBE0-D3(BJ) against ωB97M-V": {"on_each_member's_sign": {"agree": 3, "disagree": 0}, "on_each_pair's_order": {"agree": 2, "disagree": 1}, "mean_difference": 0.123, "mean_absolute_difference_as_percent_of_the_mean_size": 27.6, "mean_absolute_difference_in_changes_between_members_as_percent_of_their_mean_size": 23.9}, "r²SCAN-D4 against ωB97M-V": {"on_each_member's_sign": {"agree": 3, "disagree": 0}, "on_each_pair's_order": {"agree": 2, "disagree": 1}, "mean_difference": 0.317, "mean_absolute_difference_as_percent_of_the_mean_size": 47.2, "mean_absolute_difference_in_changes_between_members_as_percent_of_their_mean_size": 44.4}, "B2GP-PLYP-D3(BJ) against ωB97M-V": {"on_each_member's_sign": {"agree": 2, "disagree": 1}, "on_each_pair's_order": {"agree": 2, "disagree": 1}, "mean_difference": -0.0667, "mean_absolute_difference_as_percent_of_the_mean_size": 55.9, "mean_absolute_difference_in_changes_between_members_as_percent_of_their_mean_size": 55.2}, "CCSD(T) against ωB97M-V": {"on_each_member's_sign": {"agree": 3, "disagree": 0}, "on_each_pair's_order": {"agree": 2, "disagree": 1}, "mean_difference": 0.157, "mean_absolute_difference_as_percent_of_the_mean_size": 23.4, "mean_absolute_difference_in_changes_between_members_as_percent_of_their_mean_size": 15.8}}}, {"quantity": "the threshold at 0 K of dissociative ionisation, in eV", "methods_and_checks": ["A threshold is the least energy that an electron has to bring for the parts at rest, with no barrier or resonance calculated, and a negative one means that the step gives out energy. Single points in PySCF, in a triple-zeta basis with diffuse functions (quadruple zeta for CCSD(T)), on ωB97X-D3(BJ) structures, with a shared spin–orbit shift and, unless the value is vertical, zero-point energy. A member may never have been made. Each ion has the lowest form that any start reached. Other isomers weren't searched for, and may lie lower. The check that follows covers only the members that are marked as within it. On 16 measured thresholds of dissociative ionisation (of halomethanes, three hydrides and three carbonyls), ωB97M-V is off by a mean of 0.25 eV (2.1%), which passes the limit of 3% that was set beforehand, as do its trends."], "members": [{"member": "e⁻ + CoBr → Co⁺ + Br + 2 e⁻", "note": "The double hybrid lies 0.73 eV outside the other functionals' range for this value. Either side may be wrong, as where one determinant describes a species badly. The spin–orbit shift, which is only rough for a transition metal's ions, is 0.11 eV for this value. Its own record has more doubts.", "ωB97M-V": 10.82, "PBE0-D3(BJ)": 11.01, "r²SCAN-D4": 11.44, "B2GP-PLYP-D3(BJ)": 10.1, "CCSD(T)": 10.9}, {"member": "e⁻ + CoClBr → CoCl⁺ + Br + 2 e⁻", "ωB97M-V": 12.25, "PBE0-D3(BJ)": 12.29, "r²SCAN-D4": 12.49, "B2GP-PLYP-D3(BJ)": 12.29, "CCSD(T)": 12.38}, {"member": "e⁻ + CoCl2Br → CoCl2⁺ + Br + 2 e⁻", "ωB97M-V": 11.8, "PBE0-D3(BJ)": 11.81, "r²SCAN-D4": 11.99, "B2GP-PLYP-D3(BJ)": 11.78, "CCSD(T)": 11.89}], "agreement": {"margin": 0.05, "all methods": {"on_each_member's_sign": {"agree": 3, "disagree": 0}, "on_each_pair's_order": {"agree": 3, "disagree": 0}}, "PBE0-D3(BJ) against ωB97M-V": {"on_each_member's_sign": {"agree": 3, "disagree": 0}, "on_each_pair's_order": {"agree": 3, "disagree": 0}, "mean_difference": 0.08, "mean_absolute_difference_as_percent_of_the_mean_size": 0.7, "mean_absolute_difference_in_changes_between_members_as_percent_of_their_mean_size": 12.6}, "r²SCAN-D4 against ωB97M-V": {"on_each_member's_sign": {"agree": 3, "disagree": 0}, "on_each_pair's_order": {"agree": 3, "disagree": 0}, "mean_difference": 0.35, "mean_absolute_difference_as_percent_of_the_mean_size": 3.0, "mean_absolute_difference_in_changes_between_members_as_percent_of_their_mean_size": 30.1}, "B2GP-PLYP-D3(BJ) against ωB97M-V": {"on_each_member's_sign": {"agree": 3, "disagree": 0}, "on_each_pair's_order": {"agree": 3, "disagree": 0}, "mean_difference": -0.233, "mean_absolute_difference_as_percent_of_the_mean_size": 2.2, "mean_absolute_difference_in_changes_between_members_as_percent_of_their_mean_size": 53.1}, "CCSD(T) against ωB97M-V": {"on_each_member's_sign": {"agree": 3, "disagree": 0}, "on_each_pair's_order": {"agree": 3, "disagree": 0}, "mean_difference": 0.1, "mean_absolute_difference_as_percent_of_the_mean_size": 0.9, "mean_absolute_difference_in_changes_between_members_as_percent_of_their_mean_size": 3.5}}}, {"quantity": "the threshold at 0 K of dissociative attachment, with the electron on what remains, in eV", "methods_and_checks": ["A threshold is the least energy that an electron has to bring for the parts at rest, with no barrier or resonance calculated, and a negative one means that the step gives out energy. Single points in PySCF, in a triple-zeta basis with diffuse functions (quadruple zeta for CCSD(T)), on ωB97X-D3(BJ) structures, with a shared spin–orbit shift and, unless the value is vertical, zero-point energy. A member may never have been made. Each ion has the lowest form that any start reached. Other isomers weren't searched for, and may lie lower. Thresholds of attachment aren't checked against measurements."], "members": [{"member": "e⁻ + CoBr → Co⁻ + Br", "note": "The double hybrid lies 0.71 eV outside the other functionals' range for this value. Either side may be wrong, as where one determinant describes a species badly. In the reference determinant of B2GP-PLYP-D3(BJ), CoBr is a mixture of spins (⟨S²⟩ is 2.90, against 2.00 for a pure triplet), which makes B2GP-PLYP-D3(BJ) less sure. Its own record has more doubts.", "ωB97M-V": 2.57, "PBE0-D3(BJ)": 2.52, "r²SCAN-D4": 2.55, "B2GP-PLYP-D3(BJ)": 1.81, "CCSD(T)": 2.44}, {"member": "e⁻ + CoClBr → CoCl⁻ + Br", "ωB97M-V": 2.15, "PBE0-D3(BJ)": 2.24, "r²SCAN-D4": 2.23, "B2GP-PLYP-D3(BJ)": 2.33, "CCSD(T)": 2.26}, {"member": "e⁻ + CoCl2Br → CoCl2⁻ + Br", "note": "In the reference determinant of B2GP-PLYP-D3(BJ), CoCl2⁻ is a mixture of spins (⟨S²⟩ is 2.17, against 2.00 for a pure triplet), which makes B2GP-PLYP-D3(BJ) less sure.", "ωB97M-V": -1.55, "PBE0-D3(BJ)": -1.0, "r²SCAN-D4": -0.49, "B2GP-PLYP-D3(BJ)": -1.54, "CCSD(T)": -1.21}], "agreement": {"margin": 0.05, "all methods": {"on_each_member's_sign": {"agree": 3, "disagree": 0}, "on_each_pair's_order": {"agree": 2, "disagree": 1}}, "PBE0-D3(BJ) against ωB97M-V": {"on_each_member's_sign": {"agree": 3, "disagree": 0}, "on_each_pair's_order": {"agree": 3, "disagree": 0}, "mean_difference": 0.197, "mean_absolute_difference_as_percent_of_the_mean_size": 11.0, "mean_absolute_difference_in_changes_between_members_as_percent_of_their_mean_size": 14.6}, "r²SCAN-D4 against ωB97M-V": {"on_each_member's_sign": {"agree": 3, "disagree": 0}, "on_each_pair's_order": {"agree": 3, "disagree": 0}, "mean_difference": 0.373, "mean_absolute_difference_as_percent_of_the_mean_size": 18.5, "mean_absolute_difference_in_changes_between_members_as_percent_of_their_mean_size": 26.2}, "B2GP-PLYP-D3(BJ) against ωB97M-V": {"on_each_member's_sign": {"agree": 3, "disagree": 0}, "on_each_pair's_order": {"agree": 2, "disagree": 1}, "mean_difference": -0.19, "mean_absolute_difference_as_percent_of_the_mean_size": 15.2, "mean_absolute_difference_in_changes_between_members_as_percent_of_their_mean_size": 22.8}, "CCSD(T) against ωB97M-V": {"on_each_member's_sign": {"agree": 3, "disagree": 0}, "on_each_pair's_order": {"agree": 3, "disagree": 0}, "mean_difference": 0.107, "mean_absolute_difference_as_percent_of_the_mean_size": 9.3, "mean_absolute_difference_in_changes_between_members_as_percent_of_their_mean_size": 11.4}}}]}